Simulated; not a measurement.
{"formula": "Y2ScSe4", "space_group": "Imma", "property": "optical response and colour of a metal", "method": {"name": "r²SCAN+rVV10", "program": "dft", "known_error": "In our tests on 21 metals, its reflectance near 633 nm missed the measured one by 4 percentage points in the median, but by 19 to 28 in copper, TiN and AuAl₂, and in an earlier test by 38 in VN."}, "notes": ["The spectrum is that of independent particles, without local fields or spin–orbit coupling. The free electrons' damping isn't calculated, but taken as 0.1 eV. The transitions between bands are smeared by 0.1 eV, and their lifetimes, which would smooth peaks and dips, are left out.", "A reflectance is a flat surface's at normal incidence, and the colour is that of its mirror reflection in daylight. They and ε are means over polarisations. The film is free-standing and has that mean ε, and the sunlight is AM1.5G. The sphere is far smaller than the wavelength, and a value for a range is a mean over photon energy.", "The lowest plasmon is taken as the first energy at which ε₁ rises through zero with an ε₂ under 2, or under 5 if that zero is sharp. The strongest peak of energy loss can lie far higher."], "values": {"unscreened_plasma_energy_of_free_electrons_eV": 3.43, "least_unscreened_plasma_energy_over_polarisations_eV": 3.15, "polarisation_of_plasmon_and_onset": "along b", "lowest_plasmon_eV": 1.32, "interband_onset_eV": null, "width_of_clear_window_above_plasmon_eV": 0.14, "reflectance_percent": {"450 nm": 29, "550 nm": 19, "633 nm": 14, "650 nm": 14}, "permittivity_at_633_nm": {"ε1": 4.8, "ε2": 1.1}, "interband_ε2": {"0.5 eV": 0.9, "0.75 eV": 0.5, "1 eV": 0.48, "1.25 eV": 0.38, "1.5 eV": 0.76, "2 eV": 0.84, "3 eV": 5.3, "5 eV": 7.1}, "colour_CIELAB": {"L*": 51, "a*": -3, "b*": -15, "C*": 15}, "sunlight_absorbed_by_an_opaque_piece_percent": 68, "daylight_through_a_10_nm_film_percent": 82, "width_of_hyperbolic_range_eV": 0.06, "absorption_of_a_small_sphere_in_water_um2_per_um3": {"400 to 700 nm": 5.0, "700 to 1350 nm": 17}, "mean_interband_ε2_from_800_to_2500_nm": 0.53}, "structure": {"cell": {"a": 7.921, "b": 7.986, "c": 11.057}, "sites": [["Y", "4a", 0, 0, 0], ["Y", "4c", 0.25, 0.25, 0.25], ["Sc", "4d", 0.25, 0.25, 0.75], ["Se", "8h", 0, 0.0095, 0.7416], ["Se", "8i", 0.2458, 0.25, 0.5054]], "relaxed_in": "r²SCAN+rVV10", "starting_structure": "a calculated one from the Alexandria database"}, "ground_state": {"method": "r²SCAN+rVV10", "program": "dft", "energy_above_hull_meV_per_atom": 21, "magnetic_order": "none"}, "notes_on_the_results": {"notes": ["The free electrons' plasma energy is 3.43 eV (3.6 along a, 3.6 along b and 3.2 along c). The plasmon is given for light polarised along b, where the crystal conducts best. With the transitions between bands, the lowest plasmon lies at 1.32 eV, where that polarisation's ε₁ rises through zero and ε₂, with the free electrons' part, is 1.2. By axis, the lowest plasmons are: 1.32 eV along a, 1.32 eV along b and 1.12 eV along c.", "Up to 8 eV, the mean ε₂ of the transitions between bands has local peaks of 1.0 at 1.8 eV, 7.2 at 5.2 eV and 8.2 at 6.6 eV. For light polarised along b, the ε₂ of the transitions between bands is already over 1 at 0.3 eV, the lowest energy that is looked at, so no onset is given. But it falls under 1 higher up. Counting only energies below 5 eV, it stays there longest from 0.52 eV, and that stretch ends at 1.46 eV. It stays under 1 from the plasmon up to 1.46 eV, which is a clear window of 0.14 eV.", "At 633 nm, depending on the polarisation, it reflects 12% along a, 12% along b and 20% along c, a contrast of 9 points by the unrounded values.", "Between 0.5 and 5 eV, a small sphere of it in water absorbs with its most prominent peak at 1.11 eV, where its cross-section for each volume is 60 μm² per μm³ and ε is −3.5 + 1.2i for the polarisation that absorbs most. The sphere's plasmon needs ε₁ near −3.5 and a small ε₂.", "From 1.19 eV to 1.25 eV the crystal is hyperbolic: ε₁ is negative for one polarisation and positive for another, and in both larger in size than ε₂. The loss matters least at 1.22 eV, where ε is −1.5 + 0.94i along a, −1.5 + 1.3i along b and 1.4 + 0.84i along c. Its lower end is set by the positive ε₁, and just beyond it ε is 0.89 + 0.93i along c. Its upper end is set by the negative ε₁, and just beyond it ε is −0.88 + 0.88i along a."]}, "run_times": {"this_property": ["r²SCAN+rVV10 single point with independent-particle optics (14 atoms, 192 k-points, 48-point k-mesh for the optics, 226 bands, k·p interpolation between the k-points): 48 s on 16 vCPUs (AMD EPYC)."]}}